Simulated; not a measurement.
{"material": "amorphous SiO₂/largely crystalline HfO₂ with an oxide layer of 75% V and 25% Be", "family": "dipole layers between amorphous silica and largely crystalline hafnia", "design": {"dopant": "Be", "codopant": "V", "share": 75}, "added_cations_1e14_per_cm2": {"Be": 1.81, "V": 5.44}, "method": "Learned potentials made this structure. NEP89 quenched the two films, and PET-MAD relaxed them, and then, with every mass set to 25 u, melted the middle of the stack at 5000 K, held it at 3200 K for 4.5 ps, cooled it to 1400 K in 9 ps and then to 100 K, and relaxed it. r²SCAN at 500 eV (PAW, Γ point, dipole correction) then relaxed it for up to 12 steps, towards 0.12 eV/Å. Atoms tagged 0 stayed where the potentials put them, and those tagged 2 moved as one body. The undoped stacks' and crystalline oxides' values were calculated beforehand in the DFT code, with the same PAW files. A threshold shift is the vacuum step of a blank, which is the same stack with a layer of HfO₂, less this stack's.", "check_against_measurements": "This method missed its check: for six elements, differences between mean shifts were 0.32 V off, where 0.25 was allowed and predicting no change gives 0.44. That supports a large change's direction, and not its size. The other quantities are unchecked. No measured shift was compared for Be. No measured shift was compared for V.", "limits": "There is no silicon channel, gate metal or fixed charge, and the layer was put at the interface by hand. The potentials have no explicit long-range electrostatics. PET-MAD's energies favour large dipoles more than r²SCAN's do, so it probably exaggerates differences between layers. The slab's free faces can set its gap. The melt's height is fixed by an assumed volume for each oxide, which the added thickness mostly repeats.", "note": "This is one small glass. Its step scatters from glass to glass by 0.6 to 1.2 V, depending on the layer, so only the mean of many is a prediction. A state's shares are as the DFT code divides it among the atoms, and another division would give other shares.", "zero_of_the_shifts": "The blank only adds HfO₂ to HfO₂, which should shift nothing, yet its vacuum step lies 0.26 ± 0.05 V from that of the stack with no layer, for an unknown cause. So the zero of these shifts is unsure by about that much, and those from the blank were mostly more negative than the measured ones.", "threshold_shift_of_all_cells_V": {"mean": 0.0, "standard_error": 0.072, "cells": 127, "mean_from_the_stack_with_no_layer": 0.265}, "r2SCAN": {"vacuum_step_hafnia_less_silica_eV": -2.465, "slab_gap_eV": 1.645, "highest_filled_state_shares": {"Si": 0.04, "O": 0.95, "Hf": 0.0, "Be": 0.0, "V": 0.01}, "lowest_empty_state_shares": {"Si": 0.01, "O": 0.26, "Hf": 0.02, "Be": 0.0, "V": 0.71}, "threshold_shift_V": 0.552, "largest_force_left_eV_per_angstrom": 0.091, "dopants": {"Be": {"effective_coordination_number": 2.88, "oxygen_bond_angstrom": 1.527, "share_of_its_oxygens_on_Si": 0.5, "share_of_its_oxygens_on_Hf": 0.5}, "V": {"effective_coordination_number": 4.04, "oxygen_bond_angstrom": 1.738, "share_of_its_oxygens_on_Si": 0.27, "share_of_its_oxygens_on_Hf": 0.62}}, "Si_O_Si_bridges": 42, "oxygens_on_one_Si": 13, "O_O_bonds": 0}, "structure_from_the_learned_potentials": {"cell_angstrom": [10.5, 10.5, 29.0], "elements": "Si Si O O O O Si Si O Si Si Si O O Si O O O O O Si Si Si O Si Si O O Si Si O Si O O O O O Si Si O O O O O O O O O O O Si O Si O O O Si O O O Si O O O O O O O O Si Si O O O O O O O O Hf Hf O Hf Hf O O Hf O O Hf Hf O O O Hf O O O O O O O Hf O O Hf Hf Hf Hf O O Hf Hf O O O Hf Hf O O O O O O Hf O O Hf Hf O O O O Hf O O Hf O O O Hf O Hf O Be V O O O V O Be O V O V O O O O V O V O O O O O O", "tags": "0101000101110111110101010110000011101111000110111011010110100001100110101222221122222221122112121212111111122221122122211121221212122111112211111111111111111111111111111", "positions_angstrom": [[0.085, 1.847, 6.194], [0.954, 8.01, 9.159], [5.733, 1.923, 8.857], [2.253, 9.674, 13.432], [9.48, 2.924, 5.563], [9.494, 8.159, 6.134], [8.336, 3.964, 6.19], [3.049, 8.316, 13.095], [6.788, 7.422, 5.904], [3.371, 2.539, 11.167], [5.753, 1.045, 10.313], [4.352, 2.392, 14.163], [6.843, 3.628, 5.615], [1.91, 7.184, 12.848], [5.291, 8.535, 10.862], [4.296, 2.984, 12.562], [3.974, 7.87, 14.378], [9.668, 8.978, 12.859], [8.656, 5.58, 6.086], [4.602, 3.794, 15.022], [0.212, 9.227, 6.485], [0.336, 3.497, 11.156], [4.4, 2.756, 8.462], [8.083, 5.946, 10.533], [8.275, 7.118, 6.566], [8.827, 7.042, 9.596], [0.863, 8.744, 10.626], [4.267, 8.167, 5.123], [3.259, 9.254, 5.873], [3.869, 7.798, 8.241], [1.657, 8.867, 5.762], [5.261, 3.991, 5.876], [6.405, 7.155, 15.02], [6.392, 7.65, 11.641], [6.209, 2.5, 16.896], [4.216, 2.88, 5.251], [4.017, 8.661, 11.85], [8.592, 1.527, 11.276], [5.024, 7.799, 15.588], [3.72, 3.394, 9.808], [1.594, 2.156, 5.645], [10.28, 0.24, 5.998], [2.362, 7.375, 8.669], [4.803, 7.776, 9.531], [1.764, 2.588, 11.357], [8.092, 7.309, 8.186], [8.485, 1.802, 9.608], [4.184, 1.158, 10.882], [6.898, 1.563, 11.342], [3.715, 9.208, 7.444], [7.135, 6.214, 11.848], [8.789, 8.42, 10.44], [5.203, 6.975, 5.802], [8.13, 6.374, 13.183], [8.313, 3.641, 7.77], [9.679, 0.291, 11.026], [9.923, 9.242, 11.239], [0.012, 2.103, 7.796], [10.39, 6.774, 9.21], [4.516, 6.73, 7.242], [3.172, 1.799, 5.922], [5.078, 5.465, 5.176], [3.427, 1.845, 7.533], [10.317, 3.688, 9.635], [9.56, 2.759, 11.854], [3.462, 0.288, 5.366], [4.916, 3.97, 7.489], [3.038, 5.025, 18.244], [5.908, 9.925, 10.286], [9.313, 2.744, 8.664], [1.944, 5.559, 12.766], [0.502, 9.185, 8.104], [5.71, 9.548, 20.493], [4.249, 4.351, 22.064], [1.772, 2.596, 23.822], [4.581, 6.101, 23.876], [9.831, 2.594, 23.877], [1.773, 6.098, 23.823], [2.542, 0.72, 18.562], [9.356, 6.239, 18.176], [3.138, 9.598, 22.349], [7.021, 9.599, 23.821], [5.726, 7.847, 23.451], [0.475, 4.343, 23.452], [4.249, 0.849, 22.065], [1.721, 7.848, 21.863], [0.474, 7.844, 23.45], [8.44, 0.905, 13.059], [5.455, 1.311, 14.631], [0.477, 0.844, 23.452], [8.389, 9.597, 22.349], [0.336, 5.988, 19.676], [5.542, 5.971, 19.824], [9.501, 0.845, 22.064], [1.777, 0.349, 14.864], [6.972, 7.844, 21.864], [8.789, 6.729, 16.072], [1.772, 9.596, 23.822], [7.47, 0.076, 18.046], [7.023, 6.099, 23.823], [0.307, 5.286, 16.993], [0.404, 9.68, 19.962], [6.948, 4.246, 19.637], [2.451, 9.844, 16.333], [5.453, 2.598, 19.695], [9.27, 9.535, 18.589], [1.699, 4.524, 19.73], [3.138, 6.1, 22.349], [5.724, 0.847, 23.451], [4.58, 9.597, 23.876], [7.019, 2.596, 23.821], [3.603, 9.493, 17.842], [6.693, 0.553, 16.123], [9.832, 6.095, 23.874], [1.721, 4.347, 21.866], [10.481, 7.979, 18.168], [8.388, 2.594, 22.35], [8.389, 6.095, 22.349], [4.578, 2.6, 23.877], [8.191, 9.582, 20.263], [2.676, 7.678, 18.153], [10.113, 0.86, 18.256], [9.499, 4.343, 22.065], [7.944, 2.479, 20.158], [3.139, 2.599, 22.349], [6.971, 0.846, 21.865], [0.424, 3.026, 19.204], [5.724, 4.348, 23.453], [9.536, 2.622, 17.425], [6.969, 4.348, 21.866], [8.096, 6.026, 20.124], [1.721, 0.849, 21.864], [9.5, 7.846, 22.062], [6.756, 7.738, 19.807], [4.904, 8.031, 18.914], [2.903, 6.253, 20.287], [6.63, 0.734, 19.774], [8.428, 4.293, 18.149], [4.25, 7.849, 22.062], [9.831, 9.594, 23.876], [1.071, 1.118, 19.769], [7.963, 7.824, 18.249], [1.438, 7.84, 19.71], [0.497, 2.822, 16.056], [4.708, 4.606, 12.33], [9.002, 10.169, 13.975], [1.74, 4.99, 14.319], [7.732, 9.701, 15.054], [2.801, 2.642, 20.186], [4.226, 6.233, 18.433], [10.316, 0.187, 14.942], [4.449, 8.701, 20.288], [2.853, 1.914, 14.43], [3.97, 2.007, 18.821], [4.976, 0.537, 18.372], [7.818, 6.118, 14.89], [8.352, 1.697, 16.206], [3.375, 5.233, 12.162], [7.096, 4.624, 15.504], [3.051, 9.294, 20.206], [5.732, 3.956, 16.361], [5.189, 9.238, 16.366], [0.484, 4.489, 15.46], [0.73, 4.915, 11.872], [5.643, 4.784, 17.889], [9.561, 4.699, 14.722], [3.737, 2.835, 17.496], [4.555, 6.699, 16.73], [6.112, 5.035, 12.135]]}, "structure_after_r2SCAN": {"cell_angstrom": [10.5, 10.5, 29.0], "elements": "Si Si O O O O Si Si O Si Si Si O O Si O O O O O Si Si Si O Si Si O O Si Si O Si O O O O O Si Si O O O O O O O O O O O Si O Si O O O Si O O O Si O O O O O O O O Si Si O O O O O O O O Hf Hf O Hf Hf O O Hf O O Hf Hf O O O Hf O O O O O O O Hf O O Hf Hf Hf Hf O O Hf Hf O O O Hf Hf O O O O O O Hf O O Hf Hf O O O O Hf O O Hf O O O Hf O Hf O Be V O O O V O Be O V O V O O O O V O V O O O O O O", "tags": "0101000101110111110101010110000011101111000110111011010110100001100110101222221122222221122112121212111111122221122122211121221212122111112211111111111111111111111111111", "positions_angstrom": [[0.085, 1.847, 6.194], [0.96, 8.024, 9.158], [5.733, 1.923, 8.857], [2.005, 9.895, 13.18], [9.48, 2.924, 5.563], [9.494, 8.159, 6.134], [8.336, 3.964, 6.19], [2.81, 8.515, 12.922], [6.788, 7.422, 5.904], [3.292, 2.58, 11.07], [5.726, 1.084, 10.313], [4.121, 2.592, 13.98], [6.843, 3.628, 5.615], [1.681, 7.347, 12.795], [5.193, 8.603, 10.835], [4.174, 3.16, 12.401], [3.748, 8.141, 14.207], [9.569, 8.982, 12.816], [8.656, 5.58, 6.086], [4.359, 3.995, 14.828], [0.212, 9.227, 6.485], [0.284, 3.551, 11.143], [4.4, 2.756, 8.462], [8.025, 6.038, 10.527], [8.275, 7.118, 6.566], [8.821, 7.096, 9.591], [0.856, 8.79, 10.615], [4.267, 8.167, 5.123], [3.259, 9.254, 5.873], [3.869, 7.798, 8.241], [1.657, 8.867, 5.762], [5.261, 3.991, 5.876], [6.139, 7.319, 14.924], [6.288, 7.76, 11.67], [5.891, 2.646, 16.767], [4.216, 2.88, 5.251], [3.838, 8.769, 11.702], [8.576, 1.559, 11.269], [4.765, 8.048, 15.427], [3.67, 3.443, 9.749], [1.594, 2.156, 5.645], [10.28, 0.24, 5.998], [2.362, 7.375, 8.669], [4.818, 7.776, 9.517], [1.696, 2.629, 11.29], [8.092, 7.309, 8.186], [8.487, 1.796, 9.606], [4.144, 1.215, 10.864], [6.877, 1.6, 11.335], [3.715, 9.208, 7.444], [7.014, 6.31, 11.775], [8.771, 8.505, 10.384], [5.203, 6.975, 5.802], [7.99, 6.456, 13.133], [8.313, 3.641, 7.77], [9.718, 0.353, 11.057], [9.912, 9.289, 11.212], [0.012, 2.103, 7.796], [10.388, 6.794, 9.26], [4.516, 6.73, 7.242], [3.172, 1.799, 5.922], [5.078, 5.465, 5.176], [3.427, 1.845, 7.533], [10.267, 3.737, 9.628], [9.526, 2.801, 11.864], [3.462, 0.288, 5.366], [4.916, 3.97, 7.489], [2.628, 5.251, 17.967], [5.853, 9.973, 10.285], [9.313, 2.744, 8.664], [1.815, 5.724, 12.768], [0.502, 9.185, 8.104], [5.272, 9.826, 20.245], [3.771, 4.613, 21.776], [1.295, 2.858, 23.534], [4.104, 6.363, 23.588], [9.354, 2.856, 23.589], [1.295, 6.36, 23.535], [2.109, 0.969, 18.25], [8.923, 6.432, 18.016], [2.661, 9.86, 22.061], [6.544, 9.861, 23.533], [5.249, 8.109, 23.163], [-0.003, 4.605, 23.164], [3.771, 1.111, 21.777], [1.243, 8.11, 21.575], [-0.004, 8.106, 23.162], [8.404, 0.92, 13.03], [5.222, 1.508, 14.408], [-0.0, 1.106, 23.164], [7.912, 9.859, 22.061], [-0.118, 6.268, 19.516], [5.08, 6.219, 19.536], [9.024, 1.107, 21.776], [1.483, 0.6, 14.583], [6.494, 8.106, 21.576], [8.593, 6.811, 15.922], [1.295, 9.858, 23.534], [7.064, 0.322, 17.781], [6.545, 6.362, 23.535], [-0.05, 5.143, 17.083], [-0.048, 9.91, 19.692], [6.484, 4.479, 19.362], [2.272, 10.123, 15.975], [4.99, 2.875, 19.449], [8.857, 9.77, 18.3], [1.2, 4.774, 19.372], [2.66, 6.362, 22.061], [5.246, 1.109, 23.163], [4.103, 9.859, 23.588], [6.541, 2.858, 23.533], [3.25, 9.755, 17.582], [6.49, 0.767, 15.832], [9.354, 6.357, 23.586], [1.244, 4.609, 21.578], [10.059, 8.183, 17.912], [7.91, 2.856, 22.062], [7.911, 6.357, 22.061], [4.101, 2.862, 23.589], [7.748, 9.816, 19.968], [2.247, 7.944, 17.866], [9.692, 1.107, 17.999], [9.021, 4.605, 21.777], [7.479, 2.725, 19.9], [2.661, 2.861, 22.061], [6.493, 1.108, 21.577], [-0.074, 3.223, 19.064], [5.246, 4.61, 23.164], [9.234, 2.917, 17.182], [6.491, 4.611, 21.578], [7.633, 6.291, 19.853], [1.244, 1.111, 21.576], [9.022, 8.108, 21.774], [6.318, 8.026, 19.517], [4.456, 8.299, 18.696], [2.45, 6.503, 19.985], [6.193, 1.007, 19.489], [7.984, 4.517, 17.931], [3.772, 8.111, 21.774], [9.354, 9.857, 23.588], [0.648, 1.329, 19.485], [7.542, 8.049, 17.974], [1.002, 8.095, 19.431], [0.349, 2.866, 15.878], [4.569, 4.77, 12.22], [8.85, 10.131, 13.938], [1.599, 5.194, 14.341], [7.496, 9.753, 14.952], [2.343, 2.913, 19.879], [3.754, 6.507, 18.2], [10.086, 0.128, 14.996], [4.015, 8.993, 20.043], [2.61, 2.148, 14.18], [3.528, 2.265, 18.553], [4.535, 0.786, 18.188], [7.524, 6.274, 14.783], [8.085, 1.959, 15.936], [3.281, 5.484, 12.226], [6.881, 4.731, 15.302], [2.605, 9.567, 19.935], [5.476, 4.105, 16.166], [4.935, 9.476, 16.201], [0.354, 4.564, 15.416], [0.671, 4.96, 11.88], [5.264, 4.998, 17.604], [9.454, 4.728, 14.663], [3.355, 3.057, 17.195], [4.192, 6.981, 16.542], [5.993, 5.133, 12.034]]}, "run_times": ["melt and quench of 2 cells with the learned potential PET-MAD, 64 runs (169 atoms): 3,076 to 5,686 s each on 4 vCPUs (AMD EPYC, Intel Xeon).", "r²SCAN relaxation, 127 runs (169 atoms): 107 to 1,197 s each on 16 vCPUs (AMD EPYC, Intel Xeon).", "HSE06 single point, 4 runs (169 atoms): 589 to 665 s each on 16 vCPUs (AMD EPYC)."]}